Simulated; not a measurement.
{"material": "amorphous SiO₂/largely crystalline HfO₂ with an oxide layer of Gd", "family": "dipole layers between amorphous silica and largely crystalline hafnia", "design": {"dopant": "Gd", "codopant": null, "share": 50}, "added_cations_1e14_per_cm2": {"Gd": 7.26}, "method": "Learned potentials made this structure. NEP89 quenched the two films, and PET-MAD relaxed them, and then, with every mass set to 25 u, melted the middle of the stack at 5000 K, held it at 3200 K for 4.5 ps, cooled it to 1400 K in 9 ps and then to 100 K, and relaxed it. r²SCAN in VASP at 420 eV (PAW, Γ point, dipole correction) then relaxed it for up to 12 steps, towards 0.12 eV/Å. Atoms tagged 0 stayed where the potentials put them, and those tagged 2 moved as one body. A threshold shift is the vacuum step of a blank, which is the same stack with a layer of HfO₂, less this stack's. The learned potential is poor for open 4f shells, so it melted Y in place of Gd, and only the DFT relaxation tells the two apart. There Gd is trivalent, with its 4f electrons held in the core, so their levels are left out of the gap. Our DFT code has no PAW file of Eu, Gd or Yb with 4f in the core, so VASP calculated these cells. The undoped ones are our DFT code's.", "check_against_measurements": "This method missed its check: for six elements, differences between mean shifts were 0.32 V off, where 0.25 was allowed and predicting no change gives 0.44. That supports a large change's direction, and not its size. The other quantities are unchecked. Measured with Gd alone, in other stacks: about −0.35 V from a cap of unknown dose, though +0.11 V without the gate's silicon overlayer (Caraveo-Frescas et al., Applied Physics Letters, 2012).", "limits": "There is no silicon channel, gate metal or fixed charge, and the layer was put at the interface by hand. The potentials have no explicit long-range electrostatics. PET-MAD's energies favour large dipoles more than r²SCAN's do, so it probably exaggerates differences between layers. The slab's free faces can set its gap. The melt's height is fixed by an assumed volume for each oxide, which the added thickness mostly repeats.", "note": "This is one small glass. Its step scatters from glass to glass by 0.6 to 1.2 V, depending on the layer, so only the mean of many is a prediction. A state's shares are of its weight inside VASP's PAW spheres, and another division would give other shares.", "zero_of_the_shifts": "The blank only adds HfO₂ to HfO₂, which should shift nothing, yet its vacuum step lies 0.26 ± 0.05 V from that of the stack with no layer, for an unknown cause. So the zero of these shifts is unsure by about that much, and those from the blank were mostly more negative than the measured ones.", "threshold_shift_of_all_cells_V": {"mean": -0.396, "standard_error": 0.07, "cells": 127, "mean_from_the_stack_with_no_layer": -0.132}, "r2SCAN": {"vacuum_step_hafnia_less_silica_eV": -1.319, "slab_gap_eV": 4.028, "highest_filled_state_shares": {"O": 0.89, "Si": 0.0, "Hf": 0.05, "Gd": 0.06}, "lowest_empty_state_shares": {"O": 0.17, "Si": 0.0, "Hf": 0.75, "Gd": 0.07}, "threshold_shift_V": -0.325, "largest_force_left_eV_per_angstrom": 0.28, "dopants": {"Gd": {"effective_coordination_number": 5.64, "oxygen_bond_angstrom": 2.312, "share_of_its_oxygens_on_Si": 0.47, "share_of_its_oxygens_on_Hf": 0.58}}, "Si_O_Si_bridges": 40, "oxygens_on_one_Si": 16, "O_O_bonds": 0}, "structure_from_the_learned_potentials": {"cell_angstrom": [10.5, 10.5, 28.0], "elements": "O Si Si O O Si Si O O Si O O Si O O O O O Si O O O O O O O O O Si O O Si O O O Si Si O O O Si O O O Si O O Si O O Si Si Si O Si O O O O Si O O Si Si Si O Si Si O O O O O O Hf O Hf Hf O O O O Hf Hf O Hf O O O O O O Hf Hf O O Hf Hf O O Hf O O Hf Hf O O O O Hf Hf O O Hf O O Hf O O O O O Hf O O Hf O Hf O Hf O O O O Hf O O O Hf O O O O Hf O O Gd O Gd O Gd Gd O O Gd O O Gd O O O Gd O Gd", "tags": "01110100000101101000111101010101000000001111011110100011100101011101100111221122212122111222121122112212222111121121112212121211122222121122112111111111111111111111", "positions_angstrom": [[0.079, 10.281, 7.379], [6.055, 1.482, 11.277], [8.08, 5.05, 13.568], [0.857, 3.463, 9.518], [1.404, 2.57, 7.176], [7.102, 3.298, 8.874], [5.028, 10.358, 6.744], [2.867, 2.865, 5.065], [10.083, 4.404, 7.399], [9.795, 4.608, 5.788], [2.537, 8.238, 8.148], [6.4, 2.108, 9.799], [1.362, 2.436, 5.554], [8.982, 8.478, 11.37], [0.73, 7.774, 12.355], [9.0, 10.304, 5.22], [7.963, 6.646, 9.852], [5.268, 10.115, 8.323], [1.043, 3.939, 7.975], [8.203, 4.44, 5.436], [8.726, 9.12, 8.851], [5.608, 6.389, 11.206], [1.864, 1.379, 10.718], [0.742, 8.932, 9.973], [4.459, 1.349, 6.44], [0.055, 10.264, 12.416], [0.972, 0.906, 5.164], [4.185, 8.287, 10.103], [0.024, 10.211, 5.742], [2.798, 1.173, 14.299], [4.045, 9.175, 6.211], [6.867, 5.618, 10.587], [6.815, 3.069, 7.22], [0.403, 8.743, 5.221], [2.076, 5.134, 7.581], [9.358, 0.05, 8.432], [3.682, 5.298, 7.802], [0.218, 3.483, 5.027], [10.279, 6.094, 5.338], [7.656, 1.917, 5.101], [4.141, 6.72, 10.571], [2.0, 6.668, 14.229], [10.201, 2.743, 11.613], [5.003, 2.153, 12.335], [0.621, 7.326, 5.961], [3.818, 5.656, 9.396], [7.812, 5.052, 11.823], [5.238, 9.472, 9.798], [6.636, 8.874, 10.273], [2.228, 7.192, 5.75], [0.044, 8.958, 11.471], [4.264, 2.882, 5.912], [7.805, 0.562, 5.966], [8.265, 0.832, 7.511], [1.606, 1.928, 15.176], [6.297, 4.642, 9.44], [8.578, 3.643, 9.392], [6.435, 10.212, 5.961], [4.238, 3.925, 7.169], [2.231, 7.447, 12.858], [4.31, 6.599, 7.049], [0.774, 6.367, 9.775], [3.308, 7.849, 6.759], [0.462, 2.028, 10.36], [1.095, 7.693, 8.889], [9.921, 1.008, 9.61], [7.058, 3.302, 5.649], [8.097, 8.275, 10.053], [3.07, 6.611, 11.76], [5.545, 3.432, 5.032], [0.199, 7.421, 7.545], [7.348, 1.032, 12.096], [1.903, 7.646, 18.418], [4.608, 7.652, 15.362], [4.28, 3.698, 21.447], [0.398, 3.701, 22.922], [5.959, 8.886, 18.81], [3.542, 7.144, 17.316], [5.696, 5.453, 20.964], [3.166, 5.448, 21.159], [2.84, 0.197, 22.97], [4.518, 5.37, 17.385], [6.944, 1.947, 22.548], [0.56, 1.962, 18.793], [8.418, 5.448, 21.159], [6.945, 8.947, 22.548], [9.665, 1.877, 17.312], [4.406, 1.905, 17.367], [2.118, 5.649, 16.749], [8.089, 7.196, 22.971], [5.649, 3.701, 22.919], [5.693, 1.951, 20.962], [3.238, 3.78, 16.842], [1.695, 8.946, 22.549], [9.788, 3.64, 19.264], [4.633, 3.682, 19.346], [1.695, 5.447, 22.55], [4.282, 7.198, 21.448], [10.038, 7.291, 15.492], [7.016, 7.19, 19.004], [1.695, 1.947, 22.547], [0.399, 0.201, 22.921], [5.423, 10.33, 14.6], [9.532, 3.698, 21.447], [9.531, 7.2, 21.448], [0.398, 7.202, 22.924], [0.444, 1.952, 20.964], [1.876, 3.5, 18.545], [9.724, 0.217, 19.345], [0.55, 5.569, 15.2], [5.948, 5.357, 18.84], [3.167, 8.947, 21.159], [7.439, 6.415, 14.154], [3.764, 9.33, 14.916], [8.09, 0.197, 22.97], [9.942, 5.042, 16.957], [8.47, 3.602, 17.608], [7.126, 3.554, 19.099], [2.84, 7.195, 22.972], [3.166, 1.95, 21.158], [7.607, 3.534, 14.018], [8.417, 8.949, 21.159], [3.256, 0.275, 17.719], [2.841, 3.697, 22.973], [1.751, 0.196, 18.974], [9.53, 0.199, 21.446], [7.198, 8.788, 16.924], [8.348, 0.254, 17.159], [7.15, 2.066, 16.832], [4.28, 0.199, 21.446], [5.648, 0.202, 22.92], [0.446, 5.452, 20.965], [8.417, 1.949, 21.158], [5.648, 7.201, 22.923], [0.474, 9.018, 18.897], [0.445, 8.951, 20.963], [4.436, 9.132, 17.375], [2.944, 8.952, 13.084], [6.945, 5.447, 22.549], [5.695, 8.951, 20.964], [4.507, 7.206, 19.179], [7.326, 5.26, 17.268], [8.091, 3.697, 22.972], [5.81, 1.989, 18.836], [8.467, 10.231, 15.033], [9.92, 9.354, 17.186], [9.182, 1.467, 13.141], [4.373, 3.532, 15.286], [3.181, 0.785, 12.195], [2.213, 9.515, 16.158], [8.615, 7.036, 17.372], [0.853, 5.438, 18.734], [4.527, 0.238, 19.361], [1.946, 1.662, 16.771], [5.825, 2.25, 14.676], [1.589, 3.574, 15.215], [0.227, 1.239, 14.727], [0.114, 9.365, 15.089], [4.984, 0.192, 10.858], [7.003, 0.186, 18.7], [9.735, 5.043, 13.666], [9.866, 4.875, 10.607], [9.859, 7.256, 19.211], [6.836, 8.485, 14.817]]}, "structure_after_r2SCAN": {"cell_angstrom": [10.5, 10.5, 28.0], "elements": "O Si Si O O Si Si O O Si O O Si O O O O O Si O O O O O O O O O Si O O Si O O O Si Si O O O Si O O O Si O O Si O O Si Si Si O Si O O O O Si O O Si Si Si O Si Si O O O O O O Hf O Hf Hf O O O O Hf Hf O Hf O O O O O O Hf Hf O O Hf Hf O O Hf O O Hf Hf O O O O Hf Hf O O Hf O O Hf O O O O O Hf O O Hf O Hf O Hf O O O O Hf O O O Hf O O O O Hf O O Gd O Gd O Gd Gd O O Gd O O Gd O O O Gd O Gd", "tags": "01110100000101101000111101010101000000001111011110100011100101011101100111221122212122111222121122112212222111121121112212121211122222121122112111111111111111111111", "positions_angstrom": [[0.079, 10.281, 7.379], [6.157, 1.52, 11.18], [8.21, 5.164, 13.405], [0.872, 3.482, 9.506], [1.404, 2.57, 7.176], [7.153, 3.301, 8.843], [5.028, 10.358, 6.744], [2.867, 2.865, 5.065], [10.083, 4.404, 7.399], [9.795, 4.608, 5.788], [2.537, 8.238, 8.148], [6.484, 2.056, 9.684], [1.362, 2.436, 5.554], [9.031, 8.307, 11.316], [0.829, 7.892, 12.342], [9.0, 10.304, 5.22], [7.928, 6.623, 9.721], [5.268, 10.115, 8.323], [1.043, 3.939, 7.975], [8.203, 4.44, 5.436], [8.74, 9.11, 8.824], [5.64, 6.398, 11.123], [1.894, 1.337, 10.472], [0.73, 8.956, 9.899], [4.459, 1.349, 6.44], [-0.043, 10.284, 12.257], [0.972, 0.906, 5.164], [4.237, 8.295, 10.042], [0.024, 10.211, 5.742], [3.168, 1.387, 14.122], [4.045, 9.175, 6.211], [6.873, 5.586, 10.483], [6.815, 3.069, 7.22], [0.403, 8.743, 5.221], [2.076, 5.134, 7.581], [9.358, 0.05, 8.432], [3.682, 5.298, 7.802], [0.218, 3.483, 5.027], [10.279, 6.094, 5.338], [7.656, 1.917, 5.101], [4.182, 6.731, 10.51], [2.256, 6.933, 14.187], [10.304, 2.745, 11.581], [5.089, 2.324, 12.11], [0.621, 7.326, 5.961], [3.82, 5.646, 9.382], [7.757, 5.042, 11.751], [5.299, 9.474, 9.786], [6.694, 8.873, 10.283], [2.228, 7.192, 5.75], [0.041, 8.959, 11.38], [4.264, 2.882, 5.912], [7.805, 0.562, 5.966], [8.265, 0.832, 7.511], [1.817, 2.114, 14.779], [6.264, 4.6, 9.368], [8.592, 3.69, 9.409], [6.435, 10.212, 5.961], [4.238, 3.925, 7.169], [2.378, 7.603, 12.743], [4.31, 6.599, 7.049], [0.833, 6.399, 9.796], [3.308, 7.849, 6.759], [0.473, 2.026, 10.298], [1.11, 7.694, 8.872], [9.888, 1.033, 9.585], [7.058, 3.302, 5.649], [8.112, 8.219, 9.994], [3.11, 6.649, 11.696], [5.545, 3.432, 5.032], [0.199, 7.421, 7.545], [7.426, 1.094, 12.036], [1.959, 7.75, 17.779], [4.81, 7.794, 14.842], [4.292, 3.785, 20.845], [0.41, 3.788, 22.319], [5.99, 8.957, 18.24], [3.62, 7.209, 16.708], [5.707, 5.54, 20.362], [3.178, 5.534, 20.557], [2.852, 0.283, 22.368], [4.74, 5.592, 16.873], [6.956, 2.034, 21.945], [0.63, 2.08, 18.232], [8.429, 5.535, 20.557], [6.956, 9.033, 21.945], [9.782, 1.969, 16.704], [4.614, 1.86, 16.754], [2.288, 5.562, 16.39], [8.101, 7.283, 22.369], [5.661, 3.788, 22.317], [5.705, 2.038, 20.36], [3.539, 3.878, 16.819], [1.707, 9.032, 21.947], [9.807, 3.706, 18.683], [4.649, 3.735, 18.614], [1.706, 5.534, 21.948], [4.293, 7.285, 20.846], [10.24, 7.285, 15.056], [7.063, 7.281, 18.426], [1.706, 2.034, 21.945], [0.411, 0.287, 22.318], [5.573, 10.488, 14.163], [9.544, 3.785, 20.845], [9.543, 7.286, 20.845], [0.41, 7.289, 22.321], [0.456, 2.038, 20.362], [1.95, 3.599, 18.266], [9.718, 0.31, 18.707], [0.753, 5.571, 14.776], [6.122, 5.473, 18.296], [3.179, 9.034, 20.557], [7.663, 6.548, 14.028], [3.976, 9.496, 14.609], [8.102, 0.283, 22.368], [10.055, 5.016, 16.367], [8.533, 3.644, 17.042], [7.17, 3.627, 18.567], [2.851, 7.281, 22.37], [3.178, 2.036, 20.556], [7.857, 3.673, 14.039], [8.428, 9.035, 20.557], [3.282, 0.392, 17.219], [2.852, 3.784, 22.371], [1.757, 0.299, 18.442], [9.542, 0.285, 20.844], [7.267, 8.962, 16.434], [8.52, 0.285, 16.825], [7.232, 2.06, 16.473], [4.292, 0.285, 20.844], [5.66, 0.289, 22.318], [0.457, 5.539, 20.363], [8.428, 2.036, 20.555], [5.66, 7.288, 22.321], [0.563, 9.067, 18.321], [0.457, 9.038, 20.361], [4.485, 9.266, 16.792], [3.038, 9.13, 12.821], [6.957, 5.534, 21.947], [5.707, 9.038, 20.362], [4.521, 7.38, 18.613], [7.453, 5.299, 16.76], [8.102, 3.784, 22.37], [5.976, 1.986, 18.26], [8.644, 10.389, 14.666], [10.001, 9.35, 16.669], [9.198, 1.678, 13.213], [4.293, 3.759, 15.038], [3.256, 0.93, 11.982], [2.3, 9.729, 15.718], [8.693, 7.121, 16.681], [0.879, 5.548, 18.186], [4.561, 0.321, 18.794], [2.08, 1.988, 16.415], [5.698, 2.382, 14.459], [1.492, 3.666, 14.453], [0.592, 1.182, 14.328], [0.32, 9.388, 14.551], [5.091, 0.204, 10.836], [7.068, 0.224, 18.295], [9.866, 5.2, 13.179], [9.944, 4.897, 10.716], [9.897, 7.356, 18.642], [7.046, 8.76, 14.248]]}, "run_times": ["melt and quench of 2 cells with the learned potential PET-MAD, 64 runs (164 atoms): 2,354 to 4,982 s each on 4 vCPUs (AMD EPYC, Intel Xeon).", "r²SCAN relaxation in VASP, 128 runs (164 atoms): 1,077 to 14,718 s each on 16 vCPUs (AMD EPYC, Intel Xeon).", "HSE06 single point in VASP, 4 runs (164 atoms): 1,086 to 1,858 s each on 16 vCPUs (AMD EPYC)."]}